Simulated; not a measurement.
{"fragment": "Ni(EtCp)", "formula": "NiC7H9", "abbreviations": {"EtCp": "ethylcyclopentadienyl, C7H9"}, "face": "NiAl(110)", "about": "Part of a network of reactions for the thermal atomic layer deposition of NiAl on itself. The slab was cut from the crystal at rev-vdW-DF2's lattice (a = 2.881 Å), and is 6.2 Å thick, with its lowest 50% of atoms held and Al and Ni outermost. In rev-vdW-DF2 it had the lowest surface energy of 8 endings of 5 low-index faces that aren't polar, each in its smallest cell, at chemical potentials midway between those of the film's equilibria with its two neighbouring solids. In rev-vdW-DF2's tests of this slab with Cl, CO and an adatom, a finer k-mesh than the energies' moved an energy of adsorption by up to 0.02 eV (1.2%), a wider cell (where the site was the same) by 0.01 eV (1.1%), and more held layers by 0.04 eV (2.9%), where the percentages are of those energies' mean size.", "method": "Plane-wave PAW DFT. rev-vdW-DF2 made the structures and vibrations, from starts that learned potentials proposed, and r²SCAN+rVV10, optB88-vdW and RPBE are single points on those structures. optB88-vdW is close kin to rev-vdW-DF2, so their agreement shows little, and RPBE has no dispersion, so it binds large fragments too weakly. A star marks what is adsorbed. Each fragment is alone in its cell on a clean face, where a film that grows is crowded and rough. Energies are electronic, with no zero-point energy unless they say so. The slab is Al32Ni32, with its lowest 32 atoms held, in a cell of 0.94 nm² by 25 Å, with a dipole correction. Its k-mesh is 2×2 shifted for structures and 3×3 for energies, which are extrapolated from a Gaussian smearing of 0.2 eV. Each energy had a search for lower electronic states. rev-vdW-DF2's also tested for a magnet, and the other methods have spin only where it found one. Free molecules and solids were relaxed in rev-vdW-DF2 too, in cells and meshes of their own, and each method has one cutoff for them and the slab. Atoms count as bonded within 1.22 times the sum of their covalent radii plus 0.1 Å, and hollows of different stacking aren't told apart. Wavenumbers are with the slab held still, so by the reduced mass the stretch of a bond to one of its atoms is too low, by up to about half where that atom is much the lighter.", "search": "The learned potential PET-MAD relaxed 112 starts, which were made by docking it at random sites. It then tried 96 changes to the lowest. Another learned potential relaxed 144 more starts. DFT relaxed 5 of the proposed structures.", "known_errors": ["Against 9 binding energies of H, O and small molecules on Ru, Rh and Ir, derived from measurements, the mean absolute error was 0.33 eV (29% of the mean size) in rev-vdW-DF2, 0.49 (43%) in r²SCAN+rVV10, 0.33 (29%) in optB88-vdW and 0.29 (25%) in RPBE. In rev-vdW-DF2, all of them were too strong. RPBE's error is mostly that of NH₃ and two alkanes, which it binds too weakly or not at all. In rev-vdW-DF2, 7 differences between them of over 0.2 eV (0.61 on average) were 25% off, and 100% had the right sign. So rev-vdW-DF2 missed our pass mark (0.2 eV and 25%, with differences under 50% off and 85% right in sign). Trends between faces are barely tested. No measured case had a halogen, a precursor or a large ligand, or was on Mo or a compound.", "In all 26 whole reactions that were checked against tabulated enthalpies (of metal halides, carbonyls and RuO₄), all four methods put the way from the gaseous precursor to the film too far uphill, by a mean 1.6 to 1.9 eV a molecule (47% to 57% of the mean size). Their spread doesn't show this error, and how it's shared among the steps is unknown.", "A random 75 early fragments were searched again, about three times as hard and from another seed. In rev-vdW-DF2 that found a state over 0.1 eV lower (3% of a mean formation energy) in 6 of them, by at most 0.8 eV. The larger ones among them had had about 50 to 65 starts on PET-MAD, where later ones have 112."], "formation_energy_eV": {"reaction": "Ni(solid) + 7 CH4(g) → Ni(EtCp)* + 9.5 H2(g)", "rev-vdW-DF2": 5.94, "r²SCAN+rVV10": 6.76, "optB88-vdW": 5.87, "RPBE": 7.75, "range": "1.88 eV, 29% of their mean size (0.89 eV without RPBE)", "signs": "agree"}, "in_rev-vdW-DF2": {"bonded": "Ni to 2 Al and 2 Ni", "bonds_to_the_slab_Å": {"Ni1–Ni(s)": [2.39, 2.4], "Ni1–Al(s)": [2.46, 2.46]}, "own_bonds_Å": {"C2–C6": 1.53, "Ni1–C9": 2.15, "C6–C9": 1.5, "Ni1–C10": 2.11, "C9–C10": 1.44, "Ni1–C12": 2.1, "C10–C12": 1.43, "Ni1–C14": 2.1, "C12–C14": 1.43, "Ni1–C16": 2.12, "C9–C16": 1.43, "C14–C16": 1.43}, "bader_charge_e": -0.64, "bader_charges_e": {"Ni1": -0.39, "C2": 0.02, "C6": 0.06, "C9": -0.07, "C10": -0.12, "C12": -0.1, "C14": -0.11, "C16": -0.11}, "work_function_eV": {"clean": 4.89, "with_it": 4.25}, "d_band_centre_of_the_bonded_atoms_when_clean_eV": -1.53, "largest_move_of_a_slab_atom_Å": 0.23, "wavenumbers_cm-1": "31 50 56 95 117 135 139 186 220 258 288 332 364 420 567 571 610 755 787 792 815 837 869 887 970 1008 1030 1039 1046 1059 1185 1215 1243 1289 1329 1350 1362 1382 1418 1441 1448 1457 2888 2917 2924 2988 3007 3117 3128 3141 3147", "poses_and_their_eV_above_it_on_the_structures_mesh": [["Ni to 2 Al and 2 Ni", 0.0], ["Ni to 2 Al and 2 Ni", 0.02]], "structure_Å": "Ni1 0.00 0.00 1.57; C2 2.56 2.46 3.61; H3 1.96 2.90 4.42; H4 3.61 2.79 3.76; H5 2.22 2.89 2.66; C6 2.47 0.94 3.60; H7 3.16 0.52 2.83; H8 2.84 0.54 4.56; C9 1.09 0.40 3.38; C10 0.75 -1.00 3.27; H11 1.46 -1.82 3.29; C12 -0.67 -1.12 3.21; H13 -1.24 -2.04 3.13; C14 -1.23 0.20 3.25; H15 -2.29 0.45 3.24; C16 -0.14 1.13 3.35; H17 -0.24 2.21 3.41; Al(s) -1.61 1.13 0.09; Al(s) 1.59 -1.14 0.09; Ni(s) 0.96 1.36 -0.16; Ni(s) -0.97 -1.37 -0.15"}, "run_times": ["a search for a fragment's poses with the learned potential PET-MAD (81 atoms): 725 s on 16 vCPUs (AMD EPYC).", "relaxations with a learned potential, and not DFT (81 atoms): 24 s on one shared H100.", "rev-vdW-DF2 relaxation of a slab, 6 runs (64 to 81 atoms): 23 to 367 s each on 16 vCPUs (AMD EPYC).", "rev-vdW-DF2 single point on a slab, with a search for lower electronic states, 3 runs (64 to 81 atoms): 12 to 294 s each on 16 vCPUs (AMD EPYC).", "r²SCAN+rVV10 single point on a slab, with a search for lower electronic states, 2 runs (64 to 81 atoms): 68 to 143 s each on 16 vCPUs (AMD EPYC).", "optB88-vdW single point on a slab, with a search for lower electronic states, 2 runs (64 to 81 atoms): 25 to 50 s each on 16 vCPUs (AMD EPYC).", "RPBE single point on a slab, with a search for lower electronic states, 2 runs (64 to 81 atoms): 17 to 49 s each on 16 vCPUs (AMD EPYC).", "rev-vdW-DF2 force constants of an adsorbate by finite differences in the DFT code, 3 runs (81 atoms): 253 to 547 s each on 16 vCPUs (AMD EPYC, Intel Xeon)."]}